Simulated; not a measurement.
{"formula": "Ba2Ir3AuSn4", "space_group": "P-4m2", "property": "Mössbauer parameters", "of": {"nucleus": "197Au"}, "method": {"name": "r²SCAN", "program": "dft", "known_error": "Those of linear gold(I) were 11 to 38% too small, and those of square-planar gold(III) up to 1.9 mm/s off, most of all where the measured one is near zero."}, "notes": ["Spin–orbit coupling is left out, which can move the gradients at and beside Ir, Au and Sn. In our tests it moved some heavy elements' by next to nothing, and Bi's in Bi₂Se₃ by over half.", "The line was fitted to shifts from −1.47 to +2.45 mm/s, so one outside that range may be further off."], "values": {"sites": {"Au": {"isomer_shift_mm_per_s": null, "quadrupole_splitting_mm_per_s": 1.61, "Vzz_1e21_V_per_m2": 15.2, "asymmetry": 0, "Vzz_axis": "along c"}}}, "structure": {"cell": {"a": 4.756, "c": 10.636}, "sites": [["Ba", "2g", 0, 0.5, 0.2464], ["Ir", "1a", 0, 0, 0], ["Ir", "2g", 0, 0.5, 0.6223], ["Au", "1b", 0.5, 0.5, 0], ["Sn", "1c", 0.5, 0.5, 0.5], ["Sn", "1d", 0, 0, 0.5], ["Sn", "2g", 0, 0.5, 0.8724]], "relaxed_in": "r²SCAN", "starting_structure": "a calculated one from the Alexandria database"}, "ground_state": {"method": "r²SCAN", "program": "dft", "energy_above_hull_meV_per_atom": 73, "magnetic_order": "none"}, "notes_on_the_results": {"notes": ["The parameters are for atoms at rest. Velocities are for the γ ray of 77.3 keV. The splitting has the sign of eQVzz, for the ground level's tabulated quadrupole moment Q of +547 mb (Stone, IAEA, INDC(NDS)-0833, 2021).", "At Au the isomer shift comes out as +3.16 mm/s.", "By Löwdin's projections in the DFT code, Au's d orbitals hold 9.64 electrons, and dxy + dx²−y² − (dxz + dyz)/2 − dz² is 0.00, with z along the axis of Vzz. These counts move charge from anions to cations, so they compare only between sites with like neighbours, and to about 0.03 electron. A positive imbalance makes Vzz more positive, but uneven p orbitals, which aren't counted, often outweigh it.", "The isomer shift is against a source in Pt, from the density at the nucleus by a straight line that is fitted to the measured shifts of 12 sites. It misses those by nearly a fifth of their range, so the shift isn't given as a value."]}, "run_times": {"this_property": ["r²SCAN single point with electric field gradients (10 atoms, 1,620 k-points): 2.3 min on 4 vCPUs (Intel Xeon).", "r²SCAN single point with electric field gradients on a coarser k-mesh as a check (10 atoms, 768 k-points): 54 s on 4 vCPUs (Intel Xeon).", "r²SCAN single point (10 atoms, 384 k-points): 45 s on 4 vCPUs (AMD EPYC).", "Together these used 16 vCPU-minutes."]}}